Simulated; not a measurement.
{"material": "amorphous Hf₆₀Mg₂₃Ti₁₂Si₅ oxide", "nominal_atomic_percent": {"Hf": 21.66, "Mg": 8.3, "O": 63.9, "Si": 1.81, "Ti": 4.33}, "how_its_cells_were_made": "The learned potential PET-MAD-S 1.6 cooled 6 melts of about 99 atoms (starting temperature 3700 to 4300 K) at 82 to 94 K/ps, with its pressure corrected to DFT's, to 45% of their starting temperature, and then to 300 K in a few ps. VASP, in r²SCAN+rVV10 without spin, then relaxed each glass's atoms and volume at 0 K. Springs kept the hot anions from pairing. So fast a quench leaves more disorder than a real glass has, and the composition may really crystallise or unmix.", "cell": "Number 6 of 6. One cell's values scatter about the glass's.", "atoms_in_the_cell": {"Hf": 21, "Mg": 8, "O": 64, "Si": 2, "Ti": 5}, "structure": {"method": "A learned potential's quench, last relaxed in r²SCAN+rVV10 by our DFT code.", "cubic_cell_side_angstrom": 10.539, "positions_angstrom": {"Hf": [[8.23, 1.47, 3.85], [5.63, 9.76, 2.65], [1.67, 8.14, 6.26], [10.04, 2.82, 9.58], [10.27, 8.2, 8.82], [5.51, 7.19, 4.66], [7.47, 0.35, 8.76], [7.22, 7.45, 1.23], [7.15, 7.77, 7.71], [1.97, 0.77, 9.53], [8.01, 9.12, 5.18], [4.31, 3.16, 9.65], [6.81, 2.05, 1.06], [6.99, 2.59, 6.69], [0.9, 0.56, 4.0], [9.61, 10.49, 0.85], [9.73, 4.41, 2.44], [4.58, 9.96, 7.15], [4.67, 5.11, 1.86], [2.04, 2.93, 1.82], [2.8, 4.94, 4.54]], "Mg": [[4.4, 6.57, 9.51], [9.2, 6.3, 5.67], [4.43, 2.05, 3.94], [2.74, 8.0, 3.59], [5.0, 10.0, 10.25], [1.48, 5.45, 10.33], [10.45, 3.44, 5.18], [10.07, 0.6, 6.9]], "O": [[3.77, 6.33, 3.22], [3.07, 1.92, 0.27], [7.82, 3.23, 2.56], [5.41, 6.58, 0.68], [0.1, 10.04, 2.5], [8.19, 9.67, 7.1], [1.17, 4.16, 3.47], [10.15, 2.23, 3.27], [9.11, 7.29, 7.51], [10.04, 4.82, 6.58], [6.06, 9.25, 8.7], [0.98, 1.77, 5.74], [0.52, 1.43, 0.44], [5.92, 8.74, 6.11], [1.01, 9.49, 10.24], [8.53, 1.83, 7.82], [3.06, 4.47, 0.64], [3.87, 9.45, 1.25], [3.7, 3.67, 2.98], [6.9, 10.42, 4.19], [1.62, 8.01, 2.06], [8.59, 2.78, 5.38], [1.78, 6.68, 4.87], [0.51, 1.5, 8.4], [5.71, 6.42, 8.03], [0.33, 3.89, 0.8], [4.46, 8.79, 3.95], [6.13, 0.86, 7.18], [3.46, 8.35, 6.82], [0.56, 9.39, 7.43], [5.73, 3.38, 8.13], [6.13, 5.36, 3.39], [8.98, 9.64, 9.56], [3.81, 4.86, 8.64], [3.58, 0.71, 5.94], [0.9, 4.25, 8.82], [2.45, 1.42, 3.11], [8.71, 4.36, 9.39], [8.36, 5.57, 1.15], [5.45, 1.21, 2.32], [6.79, 7.98, 3.17], [10.44, 6.26, 2.46], [1.66, 9.37, 4.65], [5.64, 3.66, 0.65], [9.07, 8.41, 1.45], [7.78, 7.01, 9.71], [1.92, 4.31, 6.39], [4.36, 5.86, 5.72], [8.48, 1.6, 10.35], [9.43, 0.17, 4.97], [6.45, 9.25, 0.86], [3.5, 10.07, 8.98], [3.88, 3.26, 5.51], [8.88, 4.99, 4.2], [9.59, 7.98, 4.48], [7.39, 7.07, 5.67], [5.89, 1.23, 9.95], [2.67, 7.11, 10.15], [6.37, 2.43, 4.61], [6.64, 4.55, 6.07], [10.3, 6.5, 10.04], [3.12, 2.11, 8.26], [1.15, 6.66, 7.67], [8.07, 0.59, 2.0]], "Si": [[8.82, 5.78, 10.12], [0.86, 5.05, 7.4]], "Ti": [[2.7, 2.25, 6.47], [7.21, 4.2, 4.3], [2.42, 8.58, 0.59], [5.04, 4.95, 7.2], [10.33, 7.99, 2.76]]}}, "density": {"method": "The volume that VASP's r²SCAN+rVV10 gave after the learned potential's quench.", "known_error": "It was 4% from the measured density (root mean square) in 45 oxide glasses and dense films.", "g_per_cm3": 7.47}, "thermal_conductivity": {"method": "Calculated by the harmonic theory of Allen and Feldman, in r²SCAN+rVV10 without spin, by our plane-wave PAW DFT code. That relaxed the cell's atoms again at its volume, to 0.003 eV/Å, and found its force constants by perturbation theory, at 500 eV and Γ. They were interpolated to 4×4×4 wavevectors, with the long-ranged forces of the Born charges. A mode's diffusivity sums its couplings to the others by the heat flux, and we gave that sum's delta function a Gaussian's standard deviation of 1.2 meV, which is four spacings of the lower half of the modes. The modes have Bose–Einstein statistics, and the structure is frozen at every temperature. Anharmonicity, the long free paths of sound waves, any electrons' heat and a film's interfaces are left out.", "known_error": "It usually reads low, and it failed its check on films. For about 55 bulk oxide glasses at room temperature, it gave a median 0.8 of the measured value, and 0.65 to 1.1 for eight in ten. About a quarter of those were measured as diffusivities, which we multiplied by our own heat capacities. For 19 oxide and nitride films the median was 0.8 too, but that range was 0.5 to 1.6, and it predicted the changes between one laboratory's films no better than assuming none. In–Zn and In–Ga–Zn oxides read 0.45 to 0.75, and no oxide of Hf or Zr could be checked. Other temperatures are nearly unchecked, and the cold values can be much lower still, as Si₃N₄'s was at 100 K.", "at_300_k_w_per_m_k": 0.866, "along_x_y_and_z_at_300_k_w_per_m_k": [0.833, 0.869, 0.895], "by_temperature_w_per_m_k": {"100 K": 0.387, "150 K": 0.562, "200 K": 0.697, "250 K": 0.795, "300 K": 0.866, "400 K": 0.954, "500 K": 1.0, "600 K": 1.03}}, "dielectric_response": {"method": "Perturbation theory in r²SCAN+rVV10 by our DFT code, on a shifted 2×2×2 mesh, with the ions' part from the harmonic modes at Γ. One soft mode can dominate that part in a cell.", "known_error": "These weren't themselves checked against measurements. In 356 oxide cells both constants were a median 2% above those of a method in VASP, whose static constant erred by about 25% against measured oxides. That one was 1.6 to 1.8 times too high for five of nine films with much La or Zr, and only 0.4 to 0.6 of the four highest measured constants, those of Nb₂O₅, SrTa₂O₆, LaLuO₃ and a bismuth borate.", "electronic_dielectric_constant": 4.18, "static_dielectric_constant": 18.9, "mean_born_charges_e": {"Hf": 4.98, "Mg": 2.23, "O": -2.37, "Si": 3.42, "Ti": 4.53}}, "run_times": ["r²SCAN+rVV10 relaxation, perturbation theory with a field and Allen–Feldman sums in our DFT code (100 atoms): 745 s on 16 vCPUs (AMD EPYC)."]}